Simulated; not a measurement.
{"formula": "Zr2Nb3Ru", "space_group": "P6_3/mmc", "property": "relaxed structure and formation energy", "method": {"name": "r²SCAN", "program": "dft", "known_error": "On alloys and other crystals with few anions or none in our tests, it missed measured formation enthalpies by 0.05 eV per atom and volumes by 1.5% on average. Its competing phases and elements may have used any of our builds. Put on one zero, their energies agreed within 0.13 meV per atom in nine of ten, but about one magnetic run in fifty ended in another state."}, "notes": ["A learned potential took the relaxation's first steps, and DFT finished it. No distortion of lower symmetry was looked for, except any that an order of spins or orbitals brings, so the crystal may be unstable against one.", "The hull is built from a list of measured and predicted phases of these elements, in the same method. Most of those were relaxed by a learned potential and then loosely by DFT, which in a few left the potential's cell as it was.", "In our tests the cohesive energies of 22 transition metals missed by 0.4 eV per atom on average, and a compound carries its elements' errors in proportion.", "The states at the Fermi level are averaged over about 0.1 eV.", "The formation energy is relative to ω-Zr (lower in r²SCAN than its usual form), bcc Nb and hcp Ru.", "Our list of phases has no other structure of this formula, so none was compared."], "structure": {"cell": {"a": 5.595, "c": 8.535}, "sites": [["Zr", "4f", "1/3", "2/3", 0.0598], ["Nb", "6h", 0.8325, 0.665, 0.25], ["Ru", "2a", 0, 0, 0]], "relaxed_in": "r²SCAN", "before_relaxation": {"source": "a guess, made by putting other elements into another crystal's structure, and relaxing or resizing it with learned potentials", "space_group": "P6_3/mmc", "cell": {"a": 5.558, "c": 8.598}, "sites": [["Zr", "4f", "1/3", "2/3", 0.0607], ["Nb", "6h", 0.8318, 0.6636, 0.25], ["Ru", "2a", 0, 0, 0]]}}, "values": {"formation_energy_eV_per_atom": -0.214, "energy_above_hull_meV_per_atom": 26, "cohesive_energy_eV_per_atom": 6.38, "band_gap_eV": 0.0, "states_at_fermi_level_per_eV_per_atom": 0.6, "unenhanced_sommerfeld_coefficient_mJ_per_K2_per_mol_of_atoms": 1.41, "density_g_per_cm3": 8.07, "volume_Å3_per_atom": 19.28, "magnetic_order": "none", "dimensions_of_bonding": 3, "is_polar": false, "nearest_neighbours_Å": {"Nb–Ru": 2.68, "Zr–Nb": 3.09}, "neighbours": {"Zr": "9 Nb (3 at 3.09 and 6 at 3.23 Å), 4 Zr (1 at 3.25 and 3 at 3.39 Å) and 3 Ru at 3.27 Å", "Nb": "2 Ru at 2.68 Å, 4 Nb (2 at 2.78 and 2 at 2.81 Å) and 6 Zr (2 at 3.09 and 4 at 3.23 Å) [icosahedron]", "Ru": "6 Nb at 2.68 Å and 6 Zr at 3.27 Å [icosahedron]"}, "lowest_mixture_of_other_formulas": [{"formula": "Nb", "share_of_atoms": 0.5}, {"formula": "ZrRu", "space_group": "Pm-3m", "share_of_atoms": 0.333, "formation_energy_eV_per_atom": -0.72, "structure_is_from": "the Materials Project"}, {"formula": "Zr", "share_of_atoms": 0.167}], "energy_above_that_mixture_meV_per_atom": 26}, "notes_on_the_results": {"notes": ["The relaxed crystal is itself among the listed phases, one built by analogy with a form of Zr₂V₃Ru.", "No lower state came from starting with parallel or opposed spins."]}, "run_times": {"relaxation_and_ground_state": ["The learned potential PET-MAD, first guess at the structure, which DFT may not use (12 atoms): 11 s on 4 vCPUs (AMD EPYC).", "r²SCAN single point, 8 runs (12 atoms): from 9 s (196 k-points, light settings) to 26 s (196 k-points, spin-polarised, light settings) on 4 vCPUs (AMD EPYC), summing to 2.1 min.", "r²SCAN single point, 4 runs (spin-polarised, light settings): from 11 s (12 atoms, 196 k-points) to 34 s (24 atoms, 96 k-points) on 16 vCPUs (AMD EPYC), summing to 93 s.", "r²SCAN relaxation, 2 runs (12 atoms): 10 s (245 k-points, 6 steps) and 13 s (486 k-points, 5 steps) on 16 vCPUs (AMD EPYC).", "r²SCAN single point with band energies (12 atoms, 245 k-points, bands at 95 k-points): 8 s on 16 vCPUs (AMD EPYC).", "Together these used 42 vCPU-minutes."]}}